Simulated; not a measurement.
{"series": "Crystals in Pnma with 4 Ca, 4 Pd and 4 X in the primitive cell: Hall coefficients", "what_changes": "the element X, and at times its site or the structure's type", "about": "These values are gathered from the members' own records, and the series may have further members that aren't given here. A pair of members is compared in the methods that have both. The methods disagree on it if two put it in opposite orders, each by more than any stated margin, and it's otherwise too close to tell if one is within that margin. Signs are counted likewise. A percentage is null where the mean size is within the margin. Agreement between methods doesn't show that they're right.", "quantities": [{"quantity": "the mean weak-field Hall coefficient at 295 K, for equal mean free paths, in 1e-10 m³/C", "methods_and_checks": ["Plane-wave PAW DFT, on perfect crystals at zero pressure, some of which may really be disordered, or stable only at another pressure or temperature. The main method is r²SCAN. Every method takes the main one's 0 K lattice. The transport is semiclassical, and the scattering isn't calculated: all states are assumed to have equal paths. The mean is a third of the Hall tensor's trace, and is negative for electrons. Our Hall coefficients missed their lab check, which was fixed beforehand for equal paths. In 15 nonmagnetic compounds at room temperature, two of them silicides and none an aluminide, the main method's differed from the measured ones by a median 59%, with one sign wrong, and 5 of 14 elements' signs were wrong too. For equal times the compounds' differed by 57%, with no sign wrong. With the phonons' own scattering they differed by 39%, with no sign wrong, in the 14 that gave a value. Most of the measurements are of films or were read off figures, and three doubtful ones were left out. Other studies of three of our worst misses, which we looked for only afterwards, differ from those used by up to tenfold and lie nearer to ours, so these figures may overstate our errors up to twofold."], "members": [{"member": "CaMgPd (Pnma)", "note": "For a field along at least one axis, the Hall coefficient's sign depends on the scattering. In r²SCAN its bands' parts of the mean Hall coefficient for equal paths nearly cancel, so unequal scattering could change even its sign.", "r²SCAN": -0.932, "PBEsol": -1.03, "LAK": -0.978, "HSE06": -0.867, "r²SCAN with spin–orbit coupling": -0.811}, {"member": "CaPdCd (Pnma)", "note": "For a field along at least one axis, the Hall coefficient's sign depends on the scattering.", "r²SCAN": -1.61, "PBEsol": -1.5, "LAK": -1.63, "HSE06": -1.57, "r²SCAN with spin–orbit coupling": -1.62}, {"member": "CaPdIn (Pnma)", "note": "In HSE06 the program warned of a possible lower state, with a gap or unpaired spins, though true metals can get that warning too. None was searched for. For a field along at least one axis, the Hall coefficient's sign depends on the scattering. In r²SCAN its ρλ differs 2.1-fold between directions, so a polycrystal's Hall coefficient can lie far from this mean.", "r²SCAN": 1.98, "PBEsol": 1.85, "LAK": 2.0, "HSE06": 2.29, "r²SCAN with spin–orbit coupling": 2.03}, {"member": "CaPdSn (Pnma)", "note": "In HSE06 the program warned of a possible lower state, with a gap or unpaired spins, though true metals can get that warning too. None was searched for.", "r²SCAN": -2.28, "PBEsol": -2.06, "LAK": -2.05, "HSE06": -2.28, "r²SCAN with spin–orbit coupling": -2.57}, {"member": "CaPdPb (Pnma)", "note": "In HSE06 the program warned of a possible lower state, with a gap or unpaired spins, though true metals can get that warning too. None was searched for. In r²SCAN its bands' parts of the mean Hall coefficient for equal paths nearly cancel, so unequal scattering could change even its sign.", "r²SCAN": -2.05, "PBEsol": -1.81, "LAK": -2.24, "HSE06": -2.42, "r²SCAN with spin–orbit coupling": -1.04}], "agreement": {"margin": 0.05, "all methods": {"on_each_member's_sign": {"agree": 5, "disagree": 0}, "on_each_pair's_order": {"agree": 8, "disagree": 2}}, "PBEsol against r²SCAN": {"on_each_member's_sign": {"agree": 5, "disagree": 0}, "on_each_pair's_order": {"agree": 10, "disagree": 0}, "mean_difference": 0.0684, "mean_absolute_difference_as_percent_of_the_mean_size": 9.0, "mean_absolute_difference_in_changes_between_members_as_percent_of_their_mean_size": 11.0}, "LAK against r²SCAN": {"on_each_member's_sign": {"agree": 5, "disagree": 0}, "on_each_pair's_order": {"agree": 9, "disagree": 1}, "mean_difference": -0.0012, "mean_absolute_difference_as_percent_of_the_mean_size": 5.7, "mean_absolute_difference_in_changes_between_members_as_percent_of_their_mean_size": 9.4}, "HSE06 against r²SCAN": {"on_each_member's_sign": {"agree": 5, "disagree": 0}, "on_each_pair's_order": {"agree": 9, "disagree": 1}, "mean_difference": 0.009, "mean_absolute_difference_as_percent_of_the_mean_size": 8.9, "mean_absolute_difference_in_changes_between_members_as_percent_of_their_mean_size": 14.8}, "r²SCAN with spin–orbit coupling against r²SCAN": {"on_each_member's_sign": {"agree": 5, "disagree": 0}, "on_each_pair's_order": {"agree": 9, "disagree": 1}, "mean_difference": 0.176, "mean_absolute_difference_as_percent_of_the_mean_size": 16.7, "mean_absolute_difference_in_changes_between_members_as_percent_of_their_mean_size": 28.3}}}, {"quantity": "the mean weak-field Hall coefficient at 295 K, for equal relaxation times, in 1e-10 m³/C", "methods_and_checks": ["Plane-wave PAW DFT, on perfect crystals at zero pressure, some of which may really be disordered, or stable only at another pressure or temperature. The main method is r²SCAN. Every method takes the main one's 0 K lattice. The transport is semiclassical, and the scattering isn't calculated: all states are assumed to have equal times. The mean is a third of the Hall tensor's trace, and is negative for electrons. Our Hall coefficients missed their lab check, which was fixed beforehand for equal paths. In 15 nonmagnetic compounds at room temperature, two of them silicides and none an aluminide, the main method's differed from the measured ones by a median 59%, with one sign wrong, and 5 of 14 elements' signs were wrong too. For equal times the compounds' differed by 57%, with no sign wrong. With the phonons' own scattering they differed by 39%, with no sign wrong, in the 14 that gave a value. Most of the measurements are of films or were read off figures, and three doubtful ones were left out. Other studies of three of our worst misses, which we looked for only afterwards, differ from those used by up to tenfold and lie nearer to ours, so these figures may overstate our errors up to twofold."], "members": [{"member": "CaMgPd (Pnma)", "note": "For a field along at least one axis, the Hall coefficient's sign depends on the scattering. In r²SCAN its bands' parts of the mean Hall coefficient for equal paths nearly cancel, so unequal scattering could change even its sign.", "r²SCAN": -0.806, "PBEsol": -0.944, "LAK": -0.865, "HSE06": -0.931, "r²SCAN with spin–orbit coupling": -0.721}, {"member": "CaPdCd (Pnma)", "note": "For a field along at least one axis, the Hall coefficient's sign depends on the scattering.", "r²SCAN": -0.621, "PBEsol": -0.711, "LAK": -0.766, "HSE06": -0.534, "r²SCAN with spin–orbit coupling": -0.699}, {"member": "CaPdIn (Pnma)", "note": "In HSE06 the program warned of a possible lower state, with a gap or unpaired spins, though true metals can get that warning too. None was searched for. For a field along at least one axis, the Hall coefficient's sign depends on the scattering. In r²SCAN its ρλ differs 2.1-fold between directions, so a polycrystal's Hall coefficient can lie far from this mean.", "r²SCAN": 2.52, "PBEsol": 2.23, "LAK": 2.83, "HSE06": 2.69, "r²SCAN with spin–orbit coupling": 2.6}, {"member": "CaPdSn (Pnma)", "note": "In HSE06 the program warned of a possible lower state, with a gap or unpaired spins, though true metals can get that warning too. None was searched for.", "r²SCAN": -0.459, "PBEsol": -0.864, "LAK": -0.313, "HSE06": -0.712, "r²SCAN with spin–orbit coupling": -0.468}, {"member": "CaPdPb (Pnma)", "note": "In HSE06 the program warned of a possible lower state, with a gap or unpaired spins, though true metals can get that warning too. None was searched for. In r²SCAN its bands' parts of the mean Hall coefficient for equal paths nearly cancel, so unequal scattering could change even its sign.", "r²SCAN": -2.74, "PBEsol": -2.79, "LAK": -2.55, "HSE06": -2.76, "r²SCAN with spin–orbit coupling": -1.99}], "agreement": {"margin": 0.05, "all methods": {"on_each_member's_sign": {"agree": 5, "disagree": 0}, "on_each_pair's_order": {"agree": 8, "disagree": 1, "too_close_to_tell": 1}}, "PBEsol against r²SCAN": {"on_each_member's_sign": {"agree": 5, "disagree": 0}, "on_each_pair's_order": {"agree": 9, "disagree": 1}, "mean_difference": -0.195, "mean_absolute_difference_as_percent_of_the_mean_size": 13.6, "mean_absolute_difference_in_changes_between_members_as_percent_of_their_mean_size": 8.4}, "LAK against r²SCAN": {"on_each_member's_sign": {"agree": 5, "disagree": 0}, "on_each_pair's_order": {"agree": 10, "disagree": 0}, "mean_difference": 0.0884, "mean_absolute_difference_as_percent_of_the_mean_size": 11.9, "mean_absolute_difference_in_changes_between_members_as_percent_of_their_mean_size": 10.7}, "HSE06 against r²SCAN": {"on_each_member's_sign": {"agree": 5, "disagree": 0}, "on_each_pair's_order": {"agree": 9, "disagree": 1}, "mean_difference": -0.0282, "mean_absolute_difference_as_percent_of_the_mean_size": 9.2, "mean_absolute_difference_in_changes_between_members_as_percent_of_their_mean_size": 9.7}, "r²SCAN with spin–orbit coupling against r²SCAN": {"on_each_member's_sign": {"agree": 5, "disagree": 0}, "on_each_pair's_order": {"agree": 9, "disagree": 0, "too_close_to_tell": 1}, "mean_difference": 0.166, "mean_absolute_difference_as_percent_of_the_mean_size": 14.0, "mean_absolute_difference_in_changes_between_members_as_percent_of_their_mean_size": 16.1}}}, {"quantity": "the transverse magnetoresistance at 295 K, in 10 T and for a path of 10 nm, in %", "methods_and_checks": ["Plane-wave PAW DFT, on perfect crystals at zero pressure, some of which may really be disordered, or stable only at another pressure or temperature. The main method is r²SCAN. Every method takes the main one's 0 K lattice. The transport is semiclassical, and the scattering isn't calculated: all states are assumed to have equal paths. It's a mean over three axes at right angles, and has no lab check."], "members": [{"member": "CaMgPd (Pnma)", "r²SCAN": 3.3, "PBEsol": 3.2, "LAK": 3.4, "HSE06": 3.6, "r²SCAN with spin–orbit coupling": 4.6}, {"member": "CaPdCd (Pnma)", "r²SCAN": 3.3, "PBEsol": 3.4, "LAK": 3.5, "HSE06": 3.5, "r²SCAN with spin–orbit coupling": 4.5}, {"member": "CaPdIn (Pnma)", "note": "In HSE06 the program warned of a possible lower state, with a gap or unpaired spins, though true metals can get that warning too. None was searched for.", "r²SCAN": 3.3, "PBEsol": 3.5, "LAK": 3.3, "HSE06": 3.3, "r²SCAN with spin–orbit coupling": 4.6}, {"member": "CaPdSn (Pnma)", "note": "In HSE06 the program warned of a possible lower state, with a gap or unpaired spins, though true metals can get that warning too. None was searched for.", "r²SCAN": 1.7, "PBEsol": 2.0, "LAK": 1.6, "HSE06": 1.6, "r²SCAN with spin–orbit coupling": 1.9}, {"member": "CaPdPb (Pnma)", "note": "In HSE06 the program warned of a possible lower state, with a gap or unpaired spins, though true metals can get that warning too. None was searched for.", "r²SCAN": 2.3, "PBEsol": 2.7, "LAK": 2.3, "HSE06": 2.2, "r²SCAN with spin–orbit coupling": 2.6}], "agreement": {"margin": 0.01, "all methods": {"on_each_member's_sign": {"agree": 5, "disagree": 0}, "on_each_pair's_order": {"agree": 7, "disagree": 3}}, "PBEsol against r²SCAN": {"on_each_member's_sign": {"agree": 5, "disagree": 0}, "on_each_pair's_order": {"agree": 7, "disagree": 0, "too_close_to_tell": 3}, "mean_difference": 0.18, "mean_absolute_difference_as_percent_of_the_mean_size": 7.9, "mean_absolute_difference_in_changes_between_members_as_percent_of_their_mean_size": 28.6}, "LAK against r²SCAN": {"on_each_member's_sign": {"agree": 5, "disagree": 0}, "on_each_pair's_order": {"agree": 7, "disagree": 0, "too_close_to_tell": 3}, "mean_difference": 0.04, "mean_absolute_difference_as_percent_of_the_mean_size": 2.9, "mean_absolute_difference_in_changes_between_members_as_percent_of_their_mean_size": 16.7}, "HSE06 against r²SCAN": {"on_each_member's_sign": {"agree": 5, "disagree": 0}, "on_each_pair's_order": {"agree": 7, "disagree": 0, "too_close_to_tell": 3}, "mean_difference": 0.06, "mean_absolute_difference_as_percent_of_the_mean_size": 5.0, "mean_absolute_difference_in_changes_between_members_as_percent_of_their_mean_size": 26.2}, "r²SCAN with spin–orbit coupling against r²SCAN": {"on_each_member's_sign": {"agree": 5, "disagree": 0}, "on_each_pair's_order": {"agree": 7, "disagree": 0, "too_close_to_tell": 3}, "mean_difference": 0.86, "mean_absolute_difference_as_percent_of_the_mean_size": 30.9, "mean_absolute_difference_in_changes_between_members_as_percent_of_their_mean_size": 76.2}}}]}